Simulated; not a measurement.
{"formula": "CoO2", "space_group": "C2/m", "property": "effective masses", "method": {"name": "r²SCAN+U+rVV10 without spin–orbit coupling or phonons, as the bare bands' conductivity masses, averaged over each edge's carriers at 300 K", "program": "The DFT code and BoltzTraP2 26.3.1"}, "notes": ["The layers lie in the ab plane.", "A carrier's mass is the harmonic mean over directions.", "The distance to the next band is the least at one k-point, among the states within 0.1 eV of the edge.", "The moments are held in their order, which a real crystal may have lost at 300 K. Another order, even of nearly the same energy, can halve or double a heavy mass.", "Values are capped at 50 mₑ. A heavier mass is only rough, and the interpolation's noise can make it far too light.", "These masses can depend strongly on the U, and with the same U two codes differed by a quarter in one of our tests. Real carriers in such a crystal may hop as small polarons, which are left out.", "The remaining notes are on the crystal's structure and ground state.", "In our tests on oxides, the gap in r²SCAN with a U missed measured ones by 0.5 eV on average, and was about as often too wide as too narrow.", "r²SCAN+U+rVV10 can choose the wrong magnetic order, or give one to a crystal that really has none.", "With a U, an order of the d orbitals can distort a crystal far more than it really does."], "caution": "Some of these results are doubtful; see the notes after them.", "values": {"electron_mass_mₑ": 4.3, "electron_masses_by_direction_mₑ": {"along b": 2.2, "along a": 4.0, "normal to the ab plane": "over 50"}, "electron_mass_within_layers_mₑ": 2.8, "electron_density_of_states_mass_mₑ": 6.6, "effective_density_of_conduction_states_at_300_K_per_cm3": 4.2e+20, "distance_to_the_next_conduction_band_of_its_spin_eV": 0.03, "hole_mass_mₑ": 2.0, "hole_masses_by_direction_mₑ": {"at 19° from the normal to the ab plane": 1.5, "along b": 2.5, "at 19° from a": 2.5}, "hole_mass_within_layers_mₑ": 2.4, "hole_density_of_states_mass_mₑ": 3.9, "effective_density_of_valence_states_at_300_K_per_cm3": 1.9e+20, "distance_to_the_next_valence_band_of_its_spin_eV": 0.14}, "structure": {"cell": {"a": 4.896, "b": 2.781, "c": 8.855, "beta": 101.05}, "sites": [["Co", "2a", 0, 0, 0], ["Co", "2d", 0, 0.5, 0.5], ["O", "4i", 0.1302, 0, 0.3929], ["O", "4i", 0.2955, 0, 0.8929]], "relaxed_in": "r²SCAN+U+rVV10 (U = 2.3 eV on Co)", "starting_structure": "a calculated one from the Materials Project"}, "ground_state": {"method": "r²SCAN+U+rVV10", "program": "dft", "energy_above_hull_meV_per_atom": 200, "magnetic_order": "antiferromagnetic"}, "notes_on_the_results": {"notes": ["Electrons: 2.21 mₑ along b, 3.99 along a and 860 normal to the ab plane, with a harmonic mean of 4.26. Within the layers the mass runs from 2.21 mₑ along b to 3.99 along a, with a harmonic mean of 2.84. Their density-of-states mass, with all bands and valleys, is 6.55 mₑ. At the edge's own wavevector, the next band of its spin lies 0.04 eV higher. Among the states within 0.1 eV of the edge, that vertical distance falls to about 0.03 eV.", "The magnetic cell is twice as large as the crystal's primitive cell. That folds the bands, so the next band can be the same one, brought from another wavevector.", "The remaining notes are on the crystal's structure and ground state.", "The crystal's structure is within 0.1 Å of space group R-3m.", "The crystal's relaxation began in space group C2/c with 6 atoms in the primitive cell, and didn't keep that symmetry.", "Another structure of this formula, one from our own calculations in space group Pnnm, lies 85 meV per atom below the crystal.", "Another structure of this formula, in space group C2/m, lies 52 meV per atom below the crystal."], "on_the_method": {"known_error": "We have no test on magnets or on bands as narrow as its electrons', whose masses depend strongly on the functional and the U, and whose real carriers often hop as small polarons."}}, "run_times": {"this_property": ["r²SCAN+U+rVV10 single point with band energies, 6 runs (12 atoms, 360 k-points, spin-polarised): from 30 s (bands at 2 k-points) to 55 s (bands at 320 k-points) on 16 vCPUs (AMD EPYC), summing to 4.5 min.", "BoltzTraP2, band interpolation and Boltzmann transport (12 atoms, 12 bands, 766 irreducible k-points): 22 s on 4 vCPUs (AMD EPYC).", "Together these used 73 vCPU-minutes."]}}